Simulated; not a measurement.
{"property": "binding of a point defect to a dislocation", "host": "ZnS", "host_structure": "zinc-blende", "dislocation": "30° Shockley partial", "burgers_vector": "1/6⟨112⟩, 2.20 Å long", "line": "⟨110⟩", "glide_plane": "{111}", "core": "Zn core", "form": "glide set, unreconstructed", "defect": "Zn in place of S", "series": ["Substitutes for S, and its vacancy, at the 30° Shockley partial (Zn core) in ZnS, by defect", "Zn in place of S at the dislocations of ZnS, by dislocation"], "definition": "The defect's energy in the perfect crystal less that at its best place found at the core, each over the same cell without it, so that a positive value means attraction. The defect is defined by the atoms added and removed, and may take any shape. The main value has the Fermi level at the middle of each method's own gap, and on each side the charge that HSE06 makes stable there, among those found. The cores' own bands keep their filling.", "cell": "A periodic cell of 576 atoms, 15.2 Å long along the line, has two straight dislocations of opposite sign, joined by a ribbon of intrinsic stacking fault. Each lies 18 Å from the nearest other, and the cell was strained to cancel its mean stress, except along the line. The two cores are chemically unlike, and can carry opposite charges, which shifts each one's electrostatic potential. One dislocation takes the defect.", "method": "Plane-wave PAW DFT in our DFT code, at 0 K, with no vibrations or spin–orbit coupling. Every run has a cutoff of 330 eV (the middle of its fade, and below the program's default for many elements) and Gaussian smearing of 0.01 eV. r²SCAN relaxed the structures, at its own lattice. The values in HSE06 and a dielectric-dependent r²SCAN hybrid (18.4% exact exchange, which is 1/ε∞ in r²SCAN) are single points on those. Each supercell's energy follows our DFT code's search for lower electronic states, magnetic ones included. The reference is a perfect supercell of 576 atoms with the same length along the line. Forces are under 0.02 eV/Å, at the k-point (¼, ¼, ¼). Charged cells have Kumagai and Oba's correction, with r²SCAN's static permittivity (a mean of 8.5), and the two cells are aligned by the potential at the atoms farthest from the cores. A charge counts only where our own test finds its carriers bound to the defect, and not spread through the cell or along a core. A carrier that only a hybrid's own relaxation would trap is missed.", "search": "At the core the learned potential PET-MAD made 57 relaxations, from unlike sites and from random leaps. At each charge of the main search another learned potential relaxed 37 starts. DFT relaxed 49 structures: the lowest of those and some sites picked for their strain or bonding, and at other charges its own lowest and some with a bond opened, and some for their likeness to the crystal's best. The perfect crystal was searched likewise, with 20 in DFT.", "known_errors": "This kind of calculation missed its small check against measurements. In Si, r²SCAN binds neutral O 44% and neutral B 90% more strongly than measured, and neutral Au 53% more weakly, though measurements average over sites. A weaker check of sites, mostly against images of nitride alloys, passed with 9 of 10: in eight cases in GaN, AlN and diamond (four from one experiment) r²SCAN puts the solute on the observed side of the core, as its size alone would, and in GaN it picks the dislocation that gathers more Al, but not the one that gathers more Mg. Binding energies in other hosts, and the charge levels, are unchecked. In 15 repeats, a cell with 1.8 times the atoms changed r²SCAN's binding by 0.025 eV (3%) on average, and by up to 0.08 eV (20%) for a charged dopant in GaAs. In 5, a longer line changed it by 0.016 eV (1%) on average. In 29 random cases, two searches from different seeds, one twice as wide and neither with exchanges of atoms, gave main values within 0.05 eV in 25. For a vacancy and an interstitial in SiC they differed by 0.6 and 0.7 eV (19 and 66%). In 6 cases the energy at some charge differed by over 0.1 eV, so the other charges and the levels are less sure. On 67 bindings in 14 semiconductors, r²SCAN in VASP differed by 0.024 eV (2%) on average, and at most by 0.18 eV (43%), for Cu in InP. That leaves out five in which VASP ended in another spin state, and those in which it gave no value. In 58 tests of r²SCAN, PBEsol and RPBE on small cells, these settings gave forces within 0.5% of those at 600 eV with the default cores.", "charge": {"at_the_core": 0, "in_the_perfect_crystal": 2}, "binding_energy_eV": {"r²SCAN": 0.92, "HSE06": 0.49, "dielectric-dependent r²SCAN hybrid": 0.69}, "by_charge": {"+2": {"r²SCAN at the core": "4 Zn at 2.74–2.82 Å, 0.0 μB", "r²SCAN in the perfect crystal": "4 Zn at 2.79–2.81 Å, 0.0 μB"}, "+1": {"r²SCAN at the core": "4 Zn at 2.45–2.86 Å, 1.0 μB", "r²SCAN in the perfect crystal": "4 Zn at 2.45–2.82 Å, 1.0 μB"}, "0": {"r²SCAN at the core": "4 Zn at 2.43–2.46 Å, 0.0 μB", "r²SCAN in the perfect crystal": "4 Zn at 2.40–2.42 Å, 0.0 μB", "binding_eV": {"r²SCAN": 1.06, "HSE06": 1.1}}, "−1": {"r²SCAN at the core": "5 Zn at 2.39–2.69 Å, 1.0 μB", "r²SCAN in the perfect crystal": "4 Zn at 2.33–2.43 Å, 1.0 μB", "binding_eV": {"r²SCAN": 1.79, "HSE06": 1.89}}, "−2": {"r²SCAN at the core": "5 Zn at 2.27–2.59 Å, 0.0 μB", "r²SCAN in the perfect crystal": "4 Zn at 2.26–2.40 Å, 0.0 μB, and metastable, as freeing carriers to a band gains 0.30 eV"}, "−3": {"r²SCAN at the core": "5 Zn at 2.26–2.43 Å, 1.0 μB, but not stable while the clean core is neutral, so the core itself may hold these carriers", "r²SCAN in the perfect crystal": "not calculated"}}, "charge_levels": {"about": "Transitions between the charges that count, in eV above the perfect crystal's valence edge, so with no shallow, hydrogen-like ones. HSE06 has only the charges that r²SCAN makes stable, or nearly so, in or near its gap, at the core or in the crystal. The core's are given only within the window in which the clean core stays neutral, as judged by the clean array's bands and by opening or forming a bond to trap two carriers, with like trials of one.", "r²SCAN": {"crystal's_gap": 2.71, "in_the_perfect_crystal": {"+2/+1": 1.33, "+1/0": 1.53, "0/−1": 2.31}, "window": [0.99, 1.88], "at_the_core": {"0/−2": 1.52}, "binding_eV_with_the_Fermi_level_at_the_window's_ends": [0.18]}, "HSE06": {"crystal's_gap": 3.38, "in_the_perfect_crystal": {"+2/+1": 1.92, "+1/0": 2.07, "0/−1": 2.9}, "window": [1.05, 2.42], "at_the_core": {"+2/0": 1.19, "0/−2": 2.04}}}, "by_place": {"about": "r²SCAN's binding at each unlike place that it relaxed, with the charge 0 there and in the perfect crystal.", "columns": ["x from the core's middle (Å)", "y", "the clean site's volume (% over the crystal's)", "nearest atoms", "binding (eV)"], "rows": [[2.2, -1.1, 3.5, "4 Zn at 2.43–2.46 Å", 1.06], [-2.0, -1.0, 2.4, "4 Zn at 2.41–2.49 Å", 1.05], [1.4, -1.0, 3.5, "4 Zn at 2.37–2.60 Å", 0.85], [-1.7, -0.4, 2.4, "4 Zn at 2.36–2.62 Å", 0.84], [-0.2, 2.1, -1.8, "4 Zn at 2.40–2.89 Å", 0.68], [-5.3, -1.0, 0.0, "4 Zn at 2.39–2.50 Å", 0.46], [-0.5, -3.8, 3.9, "3 Zn at 2.30–2.46 Å", 0.45], [-8.7, 8.4, 0.1, "4 Zn at 2.39–2.41 Å", 0.08, "between the dislocations"]]}, "structures_in_r²SCAN": {"about": "Of the main states. Atoms are given in Å from the guest, with z along the line, and at the core y normal to {111}. The crystal's nearest neighbours are 2.33 Å apart. A Löwdin charge depends on its basis, and suits only a comparison of the two places.", "clean_core": {"period_ang": 3.81, "in_7.62_ang_of_line": {"rings_of_3_4_5_or_7_atoms": {}, "atoms_without_their_four_usual_neighbours": {"Zn bonded to 3 S": 2}}, "shortest_and_longest_bonds_ang": {"Zn–S": [2.24, 2.41]}, "least_and_greatest_bond_angle_deg": [95, 126]}, "at_the_core": {"ang_from_the_core's_middle": 2.5, "side": "away from the extra half-plane (stretched)", "clean_site's_Voronoi_volume_percent_over_the_crystal's": 3.5, "clean_site's_neighbours": {"Zn": 4}, "nearest_atoms": "4 Zn at 2.43–2.46 Å", "ang_off_its_site": 0.38, "host_atoms_that_moved_over_0.3_bonds": 1, "Lowdin_charge_e": 0.49, "moment_added_to_the_cell_muB": 0.0, "atoms": ["Zn 0.00 0.00 0.00", "Zn -1.82 1.29 0.95", "Zn 0.89 0.74 -2.15", "Zn -0.42 -2.30 -0.76", "Zn 0.56 1.24 2.05", "S 0.58 -2.81 1.36", "S 2.76 0.26 1.67", "S 1.00 3.15 -1.70", "S 3.09 0.13 -2.14", "Zn 2.84 -2.10 1.52", "S -0.28 0.17 3.94", "S -2.69 -2.84 -0.81", "Zn -0.47 -2.17 3.36", "S 0.75 -3.05 -2.54", "S -3.93 0.28 0.89", "S -0.32 0.14 -4.07", "S -2.19 3.49 0.41", "Zn 4.07 0.99 -0.15", "Zn 0.01 4.20 0.19"]}, "in_the_perfect_crystal": {"nearest_atoms": "4 Zn at 2.79–2.81 Å", "ang_off_its_site": 0.01, "host_atoms_that_moved_over_0.3_bonds": 0, "Lowdin_charge_e": 0.21, "moment_added_to_the_cell_muB": 0.0, "charge_correction_eV": 0.37, "atoms": ["Zn 0.00 0.00 0.00", "Zn 2.63 0.94 0.00", "Zn -1.33 0.94 2.27", "Zn -1.33 0.94 -2.28", "Zn -0.01 -2.81 0.00", "S 3.30 -0.01 1.93", "S 3.30 -0.01 -1.94", "S 0.01 -0.01 3.83", "S 0.01 -0.01 -3.83", "S 1.11 -3.12 1.93", "S 1.11 -3.12 -1.94", "S 2.19 3.15 0.00", "S -1.11 3.15 1.90", "S -2.25 -3.12 0.00", "S -1.11 3.15 -1.90", "S -3.34 -0.01 -1.90", "S -3.34 -0.01 1.90"]}}, "run_times": ["r²SCAN relaxation of the host alone in the dipole's cell, with a search for lower electronic states, in our DFT code (576 atoms): 43 s on one H100.", "a search of a defect's sites and shapes, with the learned potential PET-MAD, 2 runs (576 atoms): 281 to 503 s each on 16 vCPUs (AMD EPYC 9755).", "r²SCAN relaxation of the defect in the dipole's cell, with a search for lower electronic states, in our DFT code, 49 runs (576 atoms): 41 to 730 s each on one H100.", "relaxations with a learned potential, and not DFT, 11 runs (576 atoms): 3 to 15 s each on one shared H100.", "r²SCAN relaxation of the host after the guest has left, in the dipole's cell, with a search for lower electronic states, in our DFT code, 7 runs (576 atoms): 41 to 63 s each on one H100.", "HSE06 single point of the defect in the dipole's cell, with a search for lower electronic states, in our DFT code, 6 runs (576 atoms): 87 to 100 s each on one H100.", "HSE06 single point of the host alone in the dipole's cell, with a search for lower electronic states, in our DFT code (576 atoms): 93 s on one H100.", "r²SCAN relaxation of carriers that the clean core traps, in the dipole's cell, with a search for lower electronic states, in our DFT code, 6 runs (576 atoms): 62 to 359 s each on one H100.", "HSE06 single point of carriers that the clean core traps, in the dipole's cell, with a search for lower electronic states, in our DFT code, 3 runs (576 atoms): 88 to 90 s each on one H100.", "dielectric-dependent r²SCAN hybrid single point of the defect in the dipole's cell, with a search for lower electronic states, in our DFT code (576 atoms): 121 s on one H100.", "dielectric-dependent r²SCAN hybrid single point of the host alone in the dipole's cell, with a search for lower electronic states, in our DFT code (576 atoms): 127 s on one H100.", "r²SCAN relaxation of the host alone in the perfect supercell, with a search for lower electronic states, in our DFT code (576 atoms): 36 s on one H100.", "r²SCAN relaxation of the defect in the perfect supercell, with a search for lower electronic states, in our DFT code, 20 runs (576 atoms): 41 to 105 s each on one H100.", "HSE06 single point of the defect in the perfect supercell, with a search for lower electronic states, in our DFT code, 5 runs (576 atoms): 85 to 92 s each on one H100.", "HSE06 single point of the host alone in the perfect supercell, with a search for lower electronic states, in our DFT code (576 atoms): 92 s on one H100.", "dielectric-dependent r²SCAN hybrid single point of the defect in the perfect supercell, with a search for lower electronic states, in our DFT code (576 atoms): 121 s on one H100.", "dielectric-dependent r²SCAN hybrid single point of the host alone in the perfect supercell, with a search for lower electronic states, in our DFT code (576 atoms): 130 s on one H100."]}